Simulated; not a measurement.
{"formula": "Cs5AtBr4", "space_group": "Immm", "property": "refractive index and optical absorption", "method": {"name": "r²SCAN with spin–orbit coupling, by independent particles, with the shift that would give HSE06's gap without the coupling, and without excitons, local fields or phonons", "program": "dft", "known_error": "In our tests it missed 15 measured gaps of compounds of Tl, Pb or Bi by 0.4 eV on average, mostly too low, and eight refractive indices were 4% too high."}, "notes": ["Each transition is smeared by 0.1 eV, which limits how well an onset is placed.", "The onsets rest on HSE06's gap, which is too narrow in such halides, and leave out excitons, which lower a real edge and so take back part of that error. In our tests on five, that gap lay from 1.5 eV under the measured edge of absorption to 0.3 above it.", "The remaining notes are on the crystal's structure and ground state.", "Nearly all the compounds of At from which the hull is built are copies of like elements' compounds, so a missing competing phase is likelier than usual.", "Spin–orbit coupling, left out unless a result names it, is strong in At. In our r²SCAN tests it raised four astatides' formation energies by 0.2 eV per At atom, lowered KAtF₄'s by as much, and narrowed the astatides' gaps by up to 0.9 eV.", "The gap in r²SCAN+rVV10 is typically 20 to 30% too narrow, by our tests.", "With spin–orbit coupling a gap in r²SCAN+rVV10 is usually too narrow, so it needn't be nearer the real one than the gap without."], "values": {"refractive_index_at_long_wavelengths": 1.67, "electronic_permittivity": 2.77, "refractive_index_at_589_nm": 1.7, "birefringence_at_long_wavelengths": 0.003, "birefringence_at_589_nm": 0.003, "abbe_number": 27, "onset_of_direct_absorption_at_1_per_μm_eV": 4.1, "onset_above_band_gap_eV": 0.26, "onset_of_direct_absorption_at_10_per_μm_eV": 5.16, "direct_absorption_at_589_nm_per_μm": 0, "efficiency_of_an_ideal_solar_cell_0.5_μm_thick_by_direct_absorption_percent": 0.1}, "structure": {"cell": {"a": 5.182, "b": 7.381, "c": 25.962}, "sites": [["Cs", "2a", 0, 0, 0], ["Cs", "4i", 0, 0, 0.1972], ["Cs", "4i", 0, 0, 0.3896], ["At", "2d", 0.5, 0, 0.5], ["Br", "4j", 0.5, 0, 0.1002], ["Br", "4j", 0.5, 0, 0.2942]], "relaxed_in": "r²SCAN+rVV10", "starting_structure": "a guess, made by putting other elements into another crystal's structure, with its cell estimated from like compounds, by learned potentials and a fit to DFT's volumes"}, "ground_state": {"method": "r²SCAN+rVV10", "program": "dft", "energy_above_hull_meV_per_atom": 52, "magnetic_order": "none"}, "notes_on_the_results": {"notes": ["Every transition is moved up by 0.42 eV, which without the coupling would make the least direct gap 4.56 eV, as in HSE06. The coupling narrows r²SCAN's least direct gap by 0.72 eV, to 3.41 eV, which the shift makes 3.83 eV. It narrows r²SCAN's band gap by 0.68 eV, and the same change turns the 4.51 eV in HSE06 into 3.83 eV.", "Some polarisation reaches 1 per μm at 4.03 eV, and at 4.14 eV all of them do, a spread of 0.11 eV. By axis, it is first reached at 4.03 eV along a, 4.05 eV along b and 4.14 eV along c.", "Up to 11 eV, the mean ε₂, smoothed by 0.1 eV, has peaks of 3.5 at 7.6 eV and 2.7 at 8.9 eV.", "Without the coupling, by the same functional and shift, absorption would reach 1 per μm at 4.73 eV, which is 0.22 eV above its band gap of 4.51 eV; the spread between polarisations would be 0.25 eV; the index at 589 nm would be 1.69; the Abbe number would be 30.6; a film's efficiency would be 0.0%."]}, "run_times": {"this_property": ["r²SCAN single point, 2 runs (10 atoms): 14 s (25 k-points) and 23 s (80 k-points) on 4 vCPUs (Intel Xeon).", "r²SCAN single point with band energies, 2 runs (10 atoms, 25 k-points): 17 s (bands at 10 k-points) and 26 s (bands at 36 k-points) on 4 vCPUs (Intel Xeon).", "HSE06 single point with band energies (10 atoms, 15 k-points, bands at 5 k-points): 35 s on 16 vCPUs (Intel Xeon).", "r²SCAN+SOC single point with band energies (10 atoms, 25 k-points, with a search for the band edges over many further k-points): 3.8 min on 16 vCPUs (Intel Xeon).", "r²SCAN+SOC single point with independent-particle optics (10 atoms, 48 k-points, 1,296-point k-mesh for the optics, 162 empty bands): 54 min on 32 vCPUs (Intel Xeon).", "r²SCAN single point with independent-particle optics (10 atoms, 48 k-points, 1,296-point k-mesh for the optics, 81 empty bands): 4.1 min on 16 vCPUs (Intel Xeon).", "r²SCAN single point with independent-particle optics (10 atoms, 36 k-points, 81 empty bands, k·p interpolation between the k-points): 8.6 min on 4 vCPUs (Intel Xeon).", "Together these used 32 vCPU-hours."]}}